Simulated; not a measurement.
{"material": "NiAl on β-Ga₂O₃(100)", "family": "contacts to zinc oxide and gallium oxide", "design": {"semiconductor": "beta-Ga2O3", "face": "(100)", "contact": "NiAl"}, "name": "NiAl on β-Ga₂O₃(100)", "semiconductor": "beta-Ga2O3", "semiconductor_face": "(100)", "contact": "NiAl", "contact_structure": "CsCl type", "contact_space_group": "Pm-3m", "spin": "none, so any magnetic order is left out", "terminating_element": null, "segregated_element": null, "method": "Periodic cells of alternating semiconductor and contact, each with two interfaces and its own orientation of the contact, which takes the strain. The learned potential PET-MAD chose each cell's endings and arrangement. The DFT code then relaxed all but the semiconductor's middle in r²SCAN (PAW, 480 eV). A barrier joins r²SCAN's Fermi level to the bulk's HSE06 band edges through the electrostatic potential in that middle. It and the interface energy are means of the cell's two interfaces. The interface energy is against the bulk semiconductor and the strained contact, whose strain energy is the learned potential's, at the chemical potentials given, which are in the middle of any range that is left free, and against the pure element for any added atoms. That with no reservoir has each cell at the potentials that favour it least, of those that the two crystals allow. A relaxation has settled once its forces are under 0.12 eV/Å and the next step promises under 0.03 eV, or once they are under 0.35 eV/Å and two steps have gained under 0.03 eV.", "check_against_measurements": {"summary": "This method failed its comparison with measurements on such contacts. Against published electron barriers of 28 contacts on ZnO and β-Ga₂O₃, it was 0.57 eV off (root mean square), and 0.28 eV too low on average. The difference between two contacts was 0.75 eV off, which is worse than the 0.25 eV of predicting none, as it makes barriers vary with the metal far more than measured ones do. Compounds and interface energies are unchecked. That comparison came before the search was made to favour stoichiometric faces, and a rerun of most of its cases was still worse than predicting none. The calculated gaps of ZnO and β-Ga₂O₃ are only 2.50 and 4.19 eV, against a measured 3.35 (as quoted in Allen's thesis, University of Canterbury, 2008) and 4.88 (as quoted by Mock et al., Physical Review B 96, 245205, 2017), so hole barriers are probably too low. So these values are this method's, and aren't known to be a real contact's.", "properties": {}}, "notes": ["every interface is clean and at 0 K; the search lets the outer 3 to 4 Å of each crystal mix, which for a reactive metal can take up most or all of the contact, as that may be only 11 Å thick", "the search is short and can miss the lowest arrangement, and the barriers have no image lowering or band bending", "the k-mesh is shifted to leave out the zone's centre, so states at a band's very edge aren't sampled; a negative barrier means that the Fermi level lies in the band, and its size is rough", "in choosing the cells, any more or less O than a stoichiometric face has was priced at whichever end of the semiconductor's range of chemical potentials favours it least"], "caution": "Some of these results are doubtful; see the notes after them.", "electron_barrier_eV": 0.54, "hole_barrier_eV": 3.64, "hse06_band_gap_eV": 4.19, "interface_energy_J_per_m2": -1.93, "interface_energy_with_no_reservoir_J_per_m2": 0.46, "values_are": "means over the cells", "cells_without_a_result": 0, "barrier_standard_error_eV": 0.43, "barrier_standard_error_is": "from these cells' scatter", "chemical_potentials_against_the_elements_eV": {"Ga": -2.61, "O": -1.74, "Ni": -0.68, "Al": -0.68}, "cells": [{"contact_face": "(210)", "contact_strains_percent": [1.4, -5.1], "area_angstrom2": 35.3, "formula": "Al22Ga31Ni18O51", "electron_barrier_eV": 0.11, "hole_barrier_eV": 4.07, "interface_energy_J_per_m2": -1.9, "rough_electron_barriers_at_the_semiconductors_upper_and_lower_faces_from_the_field_in_its_middle_eV": [-0.26, 0.48], "k_mesh": [6, 4, 1], "largest_force_eV_per_angstrom": 0.037, "relaxation_settled": true, "thickest_mixed_layer_angstrom": 2.5, "contact_atoms": 40, "contact_atoms_over_3.6_angstrom_from_the_semiconductors": 20, "structure_from_the_learned_potential": {"lattice_angstrom": [[0.0, 5.808, 0.0], [-6.077, 0.0, 0.0], [1.493, -0.328, 38.461]], "species": ["Ni", "Ni", "Al", "Al", "Ni", "Ni", "Al", "Al", "Ni", "Ni", "O", "O", "Al", "O", "Al", "Ga", "Al", "O", "O", "O", "O", "Ga", "Ga", "Ga", "Ga", "O", "O", "O", "O", "O", "O", "O", "O", "Ga", "Ga", "Ga", "Ga", "O", "O", "O", "O", "Ga", "Ga", "Ga", "Ga", "O", "O", "O", "O", "O", "O", "O", "O", "Ga", "Ga", "Ga", "Ga", "O", "O", "O", "O", "Ga", "Ga", "Ga", "Ga", "O", "O", "O", "O", "O", "O", "O", "O", "Ga", "Ga", "Ga", "Ga", "O", "O", "O", "O", "Ga", "Ga", "Ga", "Ga", "O", "O", "O", "O", "O", "Al", "Al", "O", "O", "O", "Al", "Ga", "Ga", "Ni", "Ni", "Al", "Al", "Ni", "Ni", "Al", "Al", "Ni", "Ni", "Al", "Al", "Ni", "Ni", "Al", "Al", "Ni", "Ni", "Al", "Al", "Ni", "Ni", "Al", "Al"], "cartesian_positions_angstrom": [[-5.35, 3.229, -14.816], [-5.404, 0.331, -14.776], [-1.134, 4.679, -14.26], [-1.175, 1.908, -14.15], [-2.993, 0.227, -13.64], [-3.087, 3.241, -13.588], [-4.7, 1.644, -12.854], [-4.876, 4.625, -12.715], [-0.693, 0.475, -12.467], [-1.57, 4.192, -11.979], [-4.581, 1.672, -10.873], [-4.625, 4.252, -10.858], [-3.02, 2.796, -10.736], [-1.467, 1.672, -10.772], [-0.046, 2.879, -10.601], [-1.508, 5.611, -10.115], [-4.574, 0.016, -9.932], [-3.064, 0.058, -9.049], [-6.052, 0.062, -9.0], [-3.048, 2.934, -8.917], [-6.066, 2.949, -8.829], [-1.541, 2.924, -7.817], [-4.535, 2.953, -7.788], [-3.031, 5.768, -7.06], [-0.008, 5.752, -7.054], [-1.532, 4.548, -7.0], [-4.545, 4.565, -6.968], [-1.528, 1.338, -6.896], [-4.546, 1.348, -6.894], [-3.035, 0.158, -5.065], [-0.002, 0.155, -5.075], [-3.038, 2.77, -4.931], [0.0, 2.77, -4.931], [-1.519, 1.561, -4.864], [-4.557, 1.561, -4.864], [-3.038, 4.38, -4.054], [0.0, 4.38, -4.054], [-1.519, 4.423, -3.02], [-4.557, 4.423, -3.02], [-1.519, 1.426, -2.931], [-4.557, 1.426, -2.931], [0.0, 1.469, -1.897], [-3.038, 1.469, -1.897], [-1.519, 4.288, -1.087], [-4.557, 4.288, -1.087], [0.0, 3.079, -1.02], [-3.038, 3.079, -1.02], [0.0, 5.69, -0.913], [-3.038, 5.69, -0.913], [-1.519, 4.504, 0.913], [-4.557, 4.504, 0.913], [-1.519, 1.308, 1.02], [-4.557, 1.308, 1.02], [0.0, 0.099, 1.087], [-3.038, 0.099, 1.087], [-1.519, 2.918, 1.897], [-4.557, 2.918, 1.897], [0.0, 2.961, 2.931], [-3.038, 2.961, 2.931], [0.0, 5.772, 3.02], [-3.038, 5.772, 3.02], [-4.557, 0.006, 4.054], [-1.519, 0.006, 4.054], [0.0, 2.826, 4.864], [-3.038, 2.826, 4.864], [-4.557, 1.616, 4.931], [-1.519, 1.616, 4.931], [-4.557, 4.236, 5.08], [-1.519, 4.236, 5.078], [-3.036, 3.047, 6.915], [-0.002, 3.043, 6.912], [-0.003, 5.653, 7.021], [-3.037, 5.632, 7.05], [-4.568, 4.442, 7.041], [-1.511, 4.439, 7.04], [-3.035, 1.458, 7.844], [-6.076, 1.459, 7.862], [-4.545, 1.481, 8.92], [-1.528, 1.481, 8.934], [-4.585, 4.326, 9.025], [-1.496, 4.325, 9.034], [-3.042, 4.359, 9.955], [-0.002, 4.356, 10.105], [-4.626, 1.46, 10.813], [-1.419, 1.462, 10.822], [-6.059, 0.163, 11.016], [-3.066, 0.127, 11.017], [-6.058, 2.752, 11.041], [-3.063, 2.782, 11.026], [-1.765, 4.357, 12.87], [-2.991, 5.783, 12.849], [-2.993, 2.932, 12.856], [-1.721, 1.453, 12.932], [-4.299, 1.453, 12.98], [-4.078, 4.359, 13.348], [-6.025, 1.456, 13.887], [-0.467, 4.364, 14.168], [-4.223, 4.36, 15.337], [-6.062, 2.841, 15.857], [-6.063, 0.068, 15.859], [-1.875, 1.456, 16.43], [-1.83, 4.358, 16.533], [-3.668, 2.88, 17.137], [-3.667, 5.836, 17.137], [-5.5, 1.455, 17.788], [-5.521, 4.359, 17.818], [-1.275, 5.822, 18.415], [-1.278, 2.894, 18.426], [-3.119, 4.358, 19.071], [-3.121, 1.454, 19.08], [-4.96, 2.905, 19.742], [-4.958, 5.81, 19.748], [-0.731, 4.359, 20.368], [-0.73, 1.452, 20.37], [-2.572, 2.903, 21.022], [-2.573, 5.808, 21.011], [-4.414, 4.359, 21.683], [-4.408, 1.452, 21.691], [-0.174, 2.894, 22.309], [-0.174, 5.82, 22.298], [-2.042, 4.36, 22.94], [-2.028, 1.427, 22.97]]}, "structure_relaxed_in_r2scan": {"lattice_angstrom": [[0.0, 5.808, 0.0], [-6.077, 0.0, 0.0], [1.628, -0.364, 38.38]], "species": ["Ni", "Ni", "Al", "Al", "Ni", "Ni", "Al", "Al", "Ni", "Ni", "O", "O", "Al", "O", "Al", "Ga", "Al", "O", "O", "O", "O", "Ga", "Ga", "Ga", "Ga", "O", "O", "O", "O", "O", "O", "O", "O", "Ga", "Ga", "Ga", "Ga", "O", "O", "O", "O", "Ga", "Ga", "Ga", "Ga", "O", "O", "O", "O", "O", "O", "O", "O", "Ga", "Ga", "Ga", "Ga", "O", "O", "O", "O", "Ga", "Ga", "Ga", "Ga", "O", "O", "O", "O", "O", "O", "O", "O", "Ga", "Ga", "Ga", "Ga", "O", "O", "O", "O", "Ga", "Ga", "Ga", "Ga", "O", "O", "O", "O", "O", "Al", "Al", "O", "O", "O", "Al", "Ga", "Ga", "Ni", "Ni", "Al", "Al", "Ni", "Ni", "Al", "Al", "Ni", "Ni", "Al", "Al", "Ni", "Ni", "Al", "Al", "Ni", "Ni", "Al", "Al", "Ni", "Ni", "Al", "Al"], "cartesian_positions_angstrom": [[-5.409, 3.258, -14.738], [-5.459, 0.371, -14.741], [-1.189, 4.718, -14.262], [-1.241, 1.925, -14.159], [-3.049, 0.235, -13.629], [-3.12, 3.284, -13.534], [-4.744, 1.671, -12.84], [-4.93, 4.647, -12.677], [-0.754, 0.505, -12.452], [-1.483, 4.158, -11.982], [-4.566, 1.669, -10.838], [-4.586, 4.252, -10.825], [-3.011, 2.822, -10.755], [-1.473, 1.68, -10.694], [-0.036, 2.86, -10.584], [-1.488, 5.609, -10.13], [-4.559, 0.02, -9.923], [-3.056, 0.035, -9.013], [-6.028, 0.052, -8.963], [-3.045, 2.932, -8.896], [-6.049, 2.945, -8.801], [-1.534, 2.922, -7.833], [-4.522, 2.956, -7.783], [-3.022, 5.758, -7.068], [0.002, 5.743, -7.054], [-1.521, 4.535, -6.959], [-4.536, 4.553, -6.908], [-1.522, 1.338, -6.867], [-4.537, 1.349, -6.857], [-3.029, 0.166, -5.026], [-0.002, 0.163, -5.037], [-3.038, 2.77, -4.931], [0.0, 2.77, -4.931], [-1.519, 1.561, -4.864], [-4.557, 1.561, -4.864], [-3.038, 4.38, -4.054], [0.0, 4.38, -4.054], [-1.519, 4.423, -3.02], [-4.557, 4.423, -3.02], [-1.519, 1.426, -2.931], [-4.557, 1.426, -2.931], [0.0, 1.469, -1.897], [-3.038, 1.469, -1.897], [-1.519, 4.288, -1.087], [-4.557, 4.288, -1.087], [0.0, 3.079, -1.02], [-3.038, 3.079, -1.02], [0.0, 5.69, -0.913], [-3.038, 5.69, -0.913], [-1.519, 4.504, 0.913], [-4.557, 4.504, 0.913], [-1.519, 1.308, 1.02], [-4.557, 1.308, 1.02], [0.0, 0.099, 1.087], [-3.038, 0.099, 1.087], [-1.519, 2.918, 1.897], [-4.557, 2.918, 1.897], [0.0, 2.961, 2.931], [-3.038, 2.961, 2.931], [0.0, 5.772, 3.02], [-3.038, 5.772, 3.02], [-4.557, 0.006, 4.054], [-1.519, 0.006, 4.054], [0.0, 2.826, 4.864], [-3.038, 2.826, 4.864], [-4.557, 1.616, 4.931], [-1.519, 1.616, 4.931], [-4.564, 4.23, 5.054], [-1.521, 4.229, 5.052], [-3.042, 3.044, 6.885], [-0.008, 3.04, 6.891], [-0.01, 5.663, 6.994], [-3.046, 5.647, 6.995], [-4.573, 4.447, 7.05], [-1.52, 4.446, 7.049], [-3.048, 1.456, 7.856], [-6.086, 1.458, 7.892], [-4.551, 1.481, 8.914], [-1.546, 1.481, 8.922], [-4.588, 4.333, 8.997], [-1.518, 4.333, 9.001], [-3.054, 4.355, 9.971], [-0.017, 4.355, 10.089], [-4.635, 1.459, 10.857], [-1.449, 1.46, 10.854], [-6.08, 0.171, 10.943], [-3.076, 0.124, 10.99], [-6.079, 2.744, 10.967], [-3.074, 2.785, 11.0], [-1.774, 4.36, 12.831], [-3.009, 5.767, 12.857], [-3.006, 2.949, 12.865], [-1.75, 1.453, 12.887], [-4.329, 1.454, 12.912], [-4.133, 4.359, 13.248], [-6.032, 1.449, 13.934], [-0.41, 4.368, 14.12], [-4.185, 4.35, 15.344], [-6.045, 2.847, 15.836], [-6.025, 0.06, 15.835], [-1.851, 1.449, 16.414], [-1.828, 4.352, 16.486], [-3.656, 2.841, 17.09], [-3.652, 5.863, 17.093], [-5.497, 1.447, 17.784], [-5.509, 4.361, 17.794], [-1.276, 5.818, 18.342], [-1.274, 2.889, 18.348], [-3.105, 4.353, 19.03], [-3.107, 1.448, 19.062], [-4.948, 2.915, 19.703], [-4.947, 5.796, 19.72], [-0.709, 4.359, 20.32], [-0.703, 1.447, 20.323], [-2.534, 2.905, 20.963], [-2.551, 5.802, 20.991], [-4.38, 4.346, 21.636], [-4.374, 1.461, 21.646], [-0.142, 2.89, 22.268], [-0.132, 5.826, 22.263], [-1.99, 4.343, 22.879], [-1.976, 1.433, 22.914]]}}, {"contact_face": "(100)", "contact_strains_percent": [6.1, 1.4], "area_angstrom2": 35.3, "formula": "Al24Ga27Ni20O45", "electron_barrier_eV": 0.97, "hole_barrier_eV": 3.21, "interface_energy_J_per_m2": -1.95, "rough_electron_barriers_at_the_semiconductors_upper_and_lower_faces_from_the_field_in_its_middle_eV": [1.67, 0.28], "k_mesh": [6, 4, 1], "largest_force_eV_per_angstrom": 0.07, "relaxation_settled": true, "thickest_mixed_layer_angstrom": 0.5, "contact_atoms": 44, "contact_atoms_over_3.6_angstrom_from_the_semiconductors": 27, "structure_from_the_learned_potential": {"lattice_angstrom": [[0.0, 5.808, 0.0], [-6.077, 0.0, 0.0], [3.034, 2.777, 37.297]], "species": ["Al", "Al", "Al", "Al", "Ni", "Ni", "Ni", "Ni", "Al", "Al", "O", "Ga", "Al", "O", "O", "O", "O", "Ga", "Ga", "Ga", "Ga", "O", "O", "O", "O", "O", "O", "O", "O", "Ga", "Ga", "Ga", "Ga", "O", "O", "O", "O", "Ga", "Ga", "Ga", "Ga", "O", "O", "O", "O", "O", "O", "O", "O", "Ga", "Ga", "Ga", "Ga", "O", "O", "O", "O", "Ga", "Ga", "Ga", "Ga", "O", "O", "O", "O", "O", "O", "O", "O", "Ga", "Ga", "Ga", "Ga", "O", "O", "O", "O", "Ga", "Ga", "Al", "O", "O", "O", "O", "Al", "Al", "Al", "Al", "Ni", "Ni", "Ni", "Ni", "Al", "Al", "Al", "Al", "Ni", "Ni", "Ni", "Ni", "Al", "Al", "Al", "Al", "Ni", "Ni", "Ni", "Ni", "Al", "Al", "Al", "Al", "Ni", "Ni", "Ni", "Ni"], "cartesian_positions_angstrom": [[-3.046, 2.984, -13.441], [-6.061, 2.983, -13.441], [-3.084, 0.132, -13.367], [-6.022, 0.132, -13.366], [-1.516, 4.484, -12.355], [-1.516, 1.525, -12.076], [-4.555, 4.381, -12.043], [-4.553, 1.635, -11.998], [-0.052, 3.028, -10.635], [-2.98, 3.027, -10.634], [-1.518, 4.166, -10.45], [-4.558, 0.046, -10.166], [-1.518, 0.126, -10.013], [-0.014, 0.136, -9.04], [-3.023, 0.135, -9.04], [-6.041, 2.882, -8.853], [-3.074, 2.883, -8.852], [-1.519, 2.957, -7.819], [-4.558, 2.937, -7.759], [-6.072, -0.026, -7.078], [-3.042, -0.026, -7.078], [-1.518, 4.577, -7.019], [-4.557, 4.574, -6.996], [-1.518, 1.364, -6.894], [-4.557, 1.343, -6.866], [-3.03, 0.152, -5.075], [-0.006, 0.153, -5.075], [-3.038, 2.77, -4.931], [0.0, 2.77, -4.931], [-1.519, 1.561, -4.864], [-4.557, 1.561, -4.864], [-3.038, 4.38, -4.054], [0.0, 4.38, -4.054], [-1.519, 4.423, -3.02], [-4.557, 4.423, -3.02], [-1.519, 1.426, -2.931], [-4.557, 1.426, -2.931], [0.0, 1.469, -1.897], [-3.038, 1.469, -1.897], [-1.519, 4.288, -1.087], [-4.557, 4.288, -1.087], [0.0, 3.079, -1.02], [-3.038, 3.079, -1.02], [0.0, 5.69, -0.913], [-3.038, 5.69, -0.913], [-1.519, 4.504, 0.913], [-4.557, 4.504, 0.913], [-1.519, 1.308, 1.02], [-4.557, 1.308, 1.02], [0.0, 0.099, 1.087], [-3.038, 0.099, 1.087], [-1.519, 2.918, 1.897], [-4.557, 2.918, 1.897], [0.0, 2.961, 2.931], [-3.038, 2.961, 2.931], [0.0, 5.772, 3.02], [-3.038, 5.772, 3.02], [-4.557, 0.006, 4.054], [-1.519, 0.006, 4.054], [0.0, 2.826, 4.864], [-3.038, 2.826, 4.864], [-4.557, 1.616, 4.931], [-1.519, 1.616, 4.931], [-4.558, 4.229, 5.036], [-1.519, 4.231, 5.05], [-6.066, 3.051, 6.88], [-3.048, 3.051, 6.88], [0.004, 5.634, 6.996], [-3.043, 5.634, 6.995], [-4.558, 4.44, 7.018], [-1.52, 4.439, 7.046], [-2.982, 1.452, 7.855], [-0.053, 1.453, 7.857], [-1.518, 1.52, 8.877], [-4.556, 1.461, 8.898], [-4.558, 4.313, 8.992], [-1.52, 4.361, 9.088], [-3.062, 4.337, 10.033], [-6.054, 4.339, 10.034], [-4.555, 1.442, 10.657], [-5.849, 0.07, 11.125], [-3.262, 0.067, 11.125], [-5.85, 2.811, 11.134], [-3.26, 2.808, 11.133], [-0.013, 5.794, 12.879], [-3.023, 5.793, 12.88], [-0.012, 2.894, 12.886], [-3.024, 2.892, 12.886], [-1.519, 4.342, 14.163], [-4.558, 1.435, 14.214], [-1.52, 1.436, 14.219], [-4.558, 4.341, 14.256], [-3.039, 5.793, 15.638], [0.001, 5.793, 15.638], [0.001, 2.888, 15.639], [-3.039, 2.888, 15.639], [-4.558, 4.339, 17.017], [-1.52, 4.34, 17.0], [-4.558, 1.436, 17.022], [-1.52, 1.435, 17.004], [-0.0, 5.792, 18.381], [-3.038, 5.792, 18.381], [-0.003, 2.888, 18.382], [-3.036, 2.888, 18.382], [-4.558, 4.336, 19.75], [-1.52, 4.34, 19.748], [-4.558, 1.437, 19.765], [-1.52, 1.432, 19.749], [0.002, 5.791, 21.117], [-3.041, 5.791, 21.117], [-0.006, 2.887, 21.123], [-3.033, 2.888, 21.123], [-4.558, 4.326, 22.482], [-1.52, 4.334, 22.483], [-4.558, 1.45, 22.469], [-1.521, 1.435, 22.492]]}, "structure_relaxed_in_r2scan": {"lattice_angstrom": [[0.0, 5.808, 0.0], [-6.077, 0.0, 0.0], [3.037, 2.79, 37.105]], "species": ["Al", "Al", "Al", "Al", "Ni", "Ni", "Ni", "Ni", "Al", "Al", "O", "Ga", "Al", "O", "O", "O", "O", "Ga", "Ga", "Ga", "Ga", "O", "O", "O", "O", "O", "O", "O", "O", "Ga", "Ga", "Ga", "Ga", "O", "O", "O", "O", "Ga", "Ga", "Ga", "Ga", "O", "O", "O", "O", "O", "O", "O", "O", "Ga", "Ga", "Ga", "Ga", "O", "O", "O", "O", "Ga", "Ga", "Ga", "Ga", "O", "O", "O", "O", "O", "O", "O", "O", "Ga", "Ga", "Ga", "Ga", "O", "O", "O", "O", "Ga", "Ga", "Al", "O", "O", "O", "O", "Al", "Al", "Al", "Al", "Ni", "Ni", "Ni", "Ni", "Al", "Al", "Al", "Al", "Ni", "Ni", "Ni", "Ni", "Al", "Al", "Al", "Al", "Ni", "Ni", "Ni", "Ni", "Al", "Al", "Al", "Al", "Ni", "Ni", "Ni", "Ni"], "cartesian_positions_angstrom": [[-3.027, 2.984, -13.426], [-6.086, 2.984, -13.426], [-3.13, 0.114, -13.36], [-5.983, 0.114, -13.36], [-1.518, 4.526, -12.347], [-1.519, 1.496, -12.062], [-4.557, 4.329, -11.998], [-4.557, 1.655, -11.989], [-0.07, 3.028, -10.636], [-2.968, 3.028, -10.636], [-1.519, 4.172, -10.43], [-4.557, 0.058, -10.174], [-1.519, 0.134, -10.005], [-0.014, 0.129, -9.018], [-3.023, 0.129, -9.018], [-6.048, 2.881, -8.842], [-3.066, 2.881, -8.842], [-1.519, 2.96, -7.816], [-4.557, 2.936, -7.774], [-6.073, -0.03, -7.08], [-3.041, -0.03, -7.08], [-1.519, 4.572, -6.987], [-4.557, 4.568, -6.978], [-1.519, 1.366, -6.873], [-4.558, 1.344, -6.853], [-3.034, 0.158, -5.054], [-0.004, 0.158, -5.054], [-3.038, 2.77, -4.931], [0.0, 2.77, -4.931], [-1.519, 1.561, -4.864], [-4.557, 1.561, -4.864], [-3.038, 4.38, -4.054], [0.0, 4.38, -4.054], [-1.519, 4.423, -3.02], [-4.557, 4.423, -3.02], [-1.519, 1.426, -2.931], [-4.557, 1.426, -2.931], [0.0, 1.469, -1.897], [-3.038, 1.469, -1.897], [-1.519, 4.288, -1.087], [-4.557, 4.288, -1.087], [0.0, 3.079, -1.02], [-3.038, 3.079, -1.02], [0.0, 5.69, -0.913], [-3.038, 5.69, -0.913], [-1.519, 4.504, 0.913], [-4.557, 4.504, 0.913], [-1.519, 1.308, 1.02], [-4.557, 1.308, 1.02], [0.0, 0.099, 1.087], [-3.038, 0.099, 1.087], [-1.519, 2.918, 1.897], [-4.557, 2.918, 1.897], [0.0, 2.961, 2.931], [-3.038, 2.961, 2.931], [0.0, 5.772, 3.02], [-3.038, 5.772, 3.02], [-4.557, 0.006, 4.054], [-1.519, 0.006, 4.054], [0.0, 2.826, 4.864], [-3.038, 2.826, 4.864], [-4.557, 1.616, 4.931], [-1.519, 1.616, 4.931], [-4.557, 4.222, 5.02], [-1.519, 4.224, 5.033], [-6.066, 3.046, 6.871], [-3.048, 3.046, 6.871], [0.005, 5.631, 6.983], [-3.043, 5.631, 6.983], [-4.557, 4.433, 7.031], [-1.519, 4.435, 7.064], [-2.99, 1.445, 7.869], [-0.049, 1.445, 7.869], [-1.519, 1.505, 8.874], [-4.557, 1.458, 8.903], [-4.558, 4.312, 8.986], [-1.519, 4.351, 9.081], [-3.064, 4.337, 10.045], [-6.051, 4.337, 10.045], [-4.558, 1.44, 10.674], [-5.851, 0.07, 11.118], [-3.264, 0.07, 11.117], [-5.852, 2.803, 11.126], [-3.263, 2.803, 11.126], [-0.014, 5.793, 12.876], [-3.024, 5.793, 12.876], [-0.016, 2.89, 12.882], [-3.022, 2.89, 12.882], [-1.519, 4.343, 14.133], [-4.558, 1.438, 14.184], [-1.519, 1.433, 14.241], [-4.558, 4.34, 14.27], [-3.039, 5.791, 15.587], [0.001, 5.791, 15.587], [-0.006, 2.891, 15.587], [-3.033, 2.891, 15.587], [-4.558, 4.336, 16.943], [-1.519, 4.347, 16.916], [-4.558, 1.444, 16.938], [-1.519, 1.433, 16.927], [0.011, 5.79, 18.294], [-3.05, 5.79, 18.294], [-0.008, 2.893, 18.295], [-3.031, 2.893, 18.295], [-4.558, 4.32, 19.663], [-1.52, 4.357, 19.642], [-4.558, 1.457, 19.665], [-1.519, 1.422, 19.625], [0.014, 5.789, 20.999], [-3.052, 5.789, 20.999], [-0.034, 2.892, 21.01], [-3.005, 2.892, 21.01], [-4.558, 4.288, 22.38], [-1.52, 4.365, 22.361], [-4.558, 1.491, 22.311], [-1.519, 1.4, 22.367]]}}], "notes_on_the_results": {"notes": ["in cells 1 and 2 one or more of the contact's atoms have at least four O neighbours, as in their oxide, which the mixed layer's thickness can miss; the barrier is that of this reacted interface", "in cells 1 and 2 the two interfaces together hold much more O than the semiconductor's formula gives, as the search could add and remove atoms; a real contact with less O to draw on could have another barrier", "at electron barriers under 0.31 eV the Fermi level is inside r²SCAN's own conduction band, whose electrons may hold the barrier up", "in 1 of its 2 cells the two crystals have mixed, so the interface isn't abrupt: the barrier there is that of the mixed layer found, and not of the contact's own crystal and face, and the interface energy includes the heat of that reaction, as far as this thin cell and short search let it go", "the search could add or remove atoms at the chemical potentials given, as if from a reservoir, and the interface energy includes what that gained; had the two crystals been their only source, with pure elements left over, the same cells would give 0.46 J/m², or less if those elements reacted in turn", "the valence edge is the highest level on the k-mesh, without spin–orbit coupling, so the gap and the hole barrier may be a little over this method's converged values"]}, "run_times": ["structure search with the learned potential PET-MAD, 5 runs (116 to 249 atoms): 508 to 1,107 s each on 16 vCPUs (AMD EPYC).", "r²SCAN relaxation, 2 runs (116 to 122 atoms): 87 to 164 s each on 16 vCPUs (AMD EPYC).", "r²SCAN single point (122 atoms): 774 s on 16 vCPUs (AMD EPYC).", "r²SCAN single point (116 atoms): 88 s on 16 vCPUs (AMD EPYC)."]}